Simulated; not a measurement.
{"formula": "PdPtZn", "space_group": "I4mm", "property": "optical response and colour of a metal", "method": {"name": "r²SCAN", "program": "dft", "known_error": "In our tests on 21 metals, its reflectance near 633 nm missed the measured one by 4 percentage points in the median, but by 19 to 28 in copper, TiN and AuAl₂, and in an earlier test by 38 in VN."}, "notes": ["The spectrum is that of independent particles, without local fields or spin–orbit coupling. The free electrons' damping isn't calculated, but taken as 0.1 eV. The transitions between bands are smeared by 0.1 eV, and their lifetimes, which would smooth peaks and dips, are left out.", "A reflectance is a flat surface's at normal incidence, and the colour is that of its mirror reflection in daylight. They and ε are means over polarisations. The film is free-standing and has that mean ε, and the sunlight is AM1.5G. The sphere is far smaller than the wavelength, and a value for a range is a mean over photon energy.", "The lowest plasmon is taken as the first energy at which ε₁ rises through zero with an ε₂ under 2, or under 5 if that zero is sharp."], "values": {"unscreened_plasma_energy_of_free_electrons_eV": 7.08, "least_unscreened_plasma_energy_over_polarisations_eV": 6.54, "polarisation_of_plasmon_and_onset": "across c", "lowest_plasmon_eV": null, "interband_onset_eV": null, "reflectance_percent": {"450 nm": 54, "550 nm": 59, "633 nm": 62, "650 nm": 63}, "permittivity_at_633_nm": {"ε1": -7.9, "ε2": 16}, "interband_ε2": {"0.5 eV": 36, "0.75 eV": 24, "1 eV": 19, "1.25 eV": 19, "1.5 eV": 18, "2 eV": 15, "3 eV": 9.2, "5 eV": 5.7}, "plasmonic_quality_−ε1/ε2_at_633_nm": 0.48, "colour_CIELAB": {"L*": 82, "a*": 1, "b*": 5, "C*": 5}, "sunlight_absorbed_by_an_opaque_piece_percent": 32, "daylight_through_a_10_nm_film_percent": 29, "width_of_hyperbolic_range_eV": 0.0, "absorption_of_a_small_sphere_in_water_um2_per_um3": {"400 to 700 nm": 21, "700 to 1350 nm": 5.1}, "mean_interband_ε2_from_800_to_2500_nm": 22}, "structure": {"cell": {"a": 2.84, "c": 10.676}, "sites": [["Pd", "2a", 0, 0, 0], ["Pt", "2a", 0, 0, 0.3131], ["Zn", "2a", 0, 0, 0.6562]], "relaxed_in": "r²SCAN", "starting_structure": "a calculated one from the Alexandria database"}, "ground_state": {"method": "r²SCAN", "program": "dft", "energy_above_hull_meV_per_atom": 7, "magnetic_order": "none"}, "notes_on_the_results": {"notes": ["The free electrons' plasma energy is 7.08 eV (7.3 across c and 6.5 along c). The plasmon is given for light polarised across c, where the crystal conducts best. That polarisation's ε₁ first rises through zero at 4.95 eV, but with an ε₂ of 5.7 that is too damped to count as a plasmon. That polarisation has no plasmon up to 24 eV.", "Up to 8 eV, the mean ε₂ of the transitions between bands has a local peak of 37 at 0.4 eV. For light polarised across c, the ε₂ of the transitions between bands is already over 1 at 0.3 eV, the lowest energy that is looked at, so no onset is given.", "At 633 nm, by axis, ε is −11 + 15i across c and −2.1 + 18i along c. Depending on the polarisation, it reflects 66% across c and 55% along c, a contrast of 12 points by the unrounded values.", "The absorption of a small sphere of it in water has no strong, clear peak between 0.5 and 5 eV, but rises to 69 μm² per μm³ by 5 eV. The sphere's plasmon needs ε₁ near −3.5 and a small ε₂.", "From 4.96 eV to 5.94 eV, ε₁ is negative for one polarisation and positive for another, and that is the widest of several such stretches. But to count as hyperbolic it has to be larger in size than ε₂ in both, and no such range is 0.05 eV wide. Within that stretch it comes nearest at 5.68 eV, where ε is 1.2 + 6.2i across c and −0.60 + 5.5i along c."]}, "run_times": {"this_property": ["r²SCAN single point with independent-particle optics (3 atoms, 1,600 k-points, 51 bands, k·p interpolation between the k-points): 58 s on 4 vCPUs (Intel Xeon)."]}}